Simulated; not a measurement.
{"formula": "CuI", "space_group": "P6_3mc", "property": "Seebeck coefficient against doping and temperature", "of": {"carriers": "holes"}, "method": {"name": "Boltzmann equation at a constant relaxation time, on HSE06's bands with spin–orbit coupling, as our own script fitted them to its levels and r²SCAN's", "program": "The DFT code and BoltzTraP2 26.3.1", "known_error": "In our only tests with gaps over 1 eV in r²SCAN, on three oxides and TiCoSb, whose gaps reach 2.2 eV, it fell short of all 14 measured coefficients, typically by a third."}, "notes": ["BoltzTraP2 interpolated the bands from 77 k-points that symmetry leaves distinct, and misses further points near the edges by about 1 meV.", "Each mass is that of one parabolic band with as many holes and the same conductivity or Seebeck coefficient.", "The values without an axis are for grains of all orientations side by side.", "While one sign of carrier conducts, the coefficient depends on how the relaxation time changes with energy, and not on its length. The second set of values has scattering in proportion to the density of states, which in doped crystals missed measurements by more, nearly always falling short, and sometimes had the wrong sign.", "The highest power factor is sought among the dopings of 10¹⁷ to 10²¹ per cm³ that give the coefficient the carriers' own sign, and leave the Fermi level within 0.5 eV of the gap.", "Doping only moves the Fermi level in the static crystal's bands, which is crude at 10²¹ per cm³. Phonon drag and polarons are left out, and whether the crystal can be so doped or so heated isn't calculated.", "The remaining notes are on the crystal's structure and ground state.", "r²SCAN binds monovalent Cu in halides too weakly against divalent Cu and the metal, by 0.3 to 0.5 eV for each Cu atom in our tests against measurement. So it makes the real CuCl, CuBr and CuI unstable, and halides with less Cu too stable.", "r²SCAN+rVV10 puts Cu's and Ag's filled d levels too high, so such a compound's gap is typically 1 to 2 eV too narrow, and can close.", "With spin–orbit coupling a gap in r²SCAN+rVV10 is usually too narrow, so it needn't be nearer the real one than the gap without."], "caution": "The crystal's structure or ground state is in some doubt; see the notes after the results.", "structure": {"cell": {"a": 4.212, "c": 6.958}, "sites": [["Cu", "2b", "1/3", "2/3", 0], ["I", "2b", "1/3", "2/3", 0.3711]], "relaxed_in": "r²SCAN+rVV10", "starting_structure": "a calculated one from the Materials Project"}, "values": {"net_doping_per_cm3": [1e+18, 1e+19, 1e+20, 1e+21], "seebeck_coefficient_microvolt_per_K": {"300 K": [459, 271, 127, 35], "600 K": [582, 386, 204, 69], "900 K": [645, 447, 256, 100]}, "seebeck_coefficient_with_scattering_by_density_of_states_microvolt_per_K": {"300 K": [365, 181, 73, 16], "600 K": [494, 301, 138, 34], "900 K": [566, 370, 188, 52]}, "seebeck_coefficient_by_axis_microvolt_per_K": {"a": {"300 K": [446, 259, 120, 35], "600 K": [573, 377, 199, 69], "900 K": [639, 442, 253, 100]}, "c": {"300 K": [503, 312, 142, 35], "600 K": [605, 407, 216, 69], "900 K": [657, 459, 264, 100]}}, "conductivity_over_relaxation_time_1e18_per_ohm_m_s": {"300 K": [0.04, 0.38, 3.5, 31], "600 K": [0.035, 0.35, 3.4, 30], "900 K": [0.034, 0.33, 3.3, 30]}, "conductivity_over_relaxation_time_by_axis_1e18_per_ohm_m_s": {"a": {"300 K": [0.046, 0.44, 3.6, 30], "600 K": [0.038, 0.37, 3.5, 30], "900 K": [0.034, 0.34, 3.3, 29]}, "c": {"300 K": [0.027, 0.27, 3.2, 31], "600 K": [0.031, 0.31, 3.3, 31], "900 K": [0.032, 0.32, 3.2, 30]}}, "fermi_level_below_the_valence_band_top_eV": {"300 K": [-0.07, 0.0, 0.09, 0.33], "600 K": [-0.2, -0.08, 0.06, 0.32], "900 K": [-0.37, -0.19, 0.01, 0.31]}, "conductivity_mass_in_electron_masses": {"300 K": [0.71, 0.73, 0.81, 0.92], "600 K": [0.8, 0.8, 0.82, 0.93], "900 K": [0.84, 0.84, 0.86, 0.95]}, "seebeck_mass_in_electron_masses": {"300 K": [0.76, 0.81, 1.0, 1.2], "600 K": [1.0, 1.0, 1.1, 1.2], "900 K": [1.1, 1.1, 1.1, 1.2]}, "highest_power_factor_over_relaxation_time_1e10_W_per_m_K2_s": {"300 K": 5.8, "600 K": 17, "900 K": 30}, "doping_at_that_power_factor_per_cm3": {"300 K": 2e+20, "600 K": 3e+20, "900 K": 6e+20}, "seebeck_coefficient_at_that_power_factor_microvolt_per_K": {"300 K": 105, "600 K": 129, "900 K": 132}, "gap_of_these_bands_eV": 2.52}, "ground_state": {"method": "r²SCAN+rVV10", "program": "dft", "energy_above_hull_meV_per_atom": 28, "magnetic_order": "none"}, "notes_on_the_results": {"notes": ["The bands are r²SCAN's, corrected by a fit to HSE06's own levels at 41 k-points. Near the edges the fit misses a point that is left out of it by about 3 meV, on average.", "The bands have a gap of 2.52 eV, against a gap of 1.63 eV in r²SCAN with spin–orbit coupling.", "Within 0.3 eV of their top, the valence bands have maxima at Γ (one valley) and at Γ (one valley, 0.06 eV lower).", "The remaining notes are on the crystal's structure and ground state.", "Another structure of this formula, one from the Materials Project in space group P3m1, lies 14 meV per atom below the crystal."]}, "run_times": {"this_property": ["r²SCAN single point, 2 runs (4 atoms): 5 s (144 k-points) and 8 s (486 k-points) on 4 vCPUs (AMD EPYC).", "r²SCAN single point with band energies, 2 runs (4 atoms, 144 k-points): 7 s (bands at 3 k-points) and 10 s (bands at 64 k-points) on 4 vCPUs (AMD EPYC).", "r²SCAN+SOC single point with band energies, 5 runs (4 atoms, 144 k-points): from 22 s (bands at 13 k-points) to 33 s (bands at 37 k-points) on 4 vCPUs (Intel Xeon), summing to 2.1 min.", "Gaussian-process model of a hybrid's correction to the bands, 3 runs: 1 s each on 4 vCPUs (AMD EPYC), summing to 3 s.", "HSE06+SOC single point with band energies, 2 runs (4 atoms, 75 k-points, light settings): 1.8 min (bands at 18 k-points) and 1.9 min (bands at 13 k-points) on 16 vCPUs (Intel Xeon).", "BoltzTraP2, band interpolation and Boltzmann transport (4 atoms, 14 bands, 77 irreducible k-points): 5 s on 4 vCPUs (AMD EPYC).", "BoltzTraP2, band interpolation and search for valleys (4 atoms, 14 bands, 77 irreducible k-points): 3 s on 4 vCPUs (AMD EPYC).", "Together these used 71 vCPU-minutes."]}}